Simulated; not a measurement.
{"formula": "CaLa4Mg", "space_group": "P4/mmm", "property": "magnetic ground state among collinear orders", "method": {"name": "r²SCAN", "program": "dft", "known_error": "On metals with no moment on V to Ni or in an f shell in our tests, it told rightly whether a magnet has a net moment or is an antiferromagnet in 4 of 7, gave moments to 7 of 18 that have no magnetic order, and made weak magnets' moments several times too large. Its competing phases and elements may have used any of our builds. Put on one zero, their energies agreed within 0.13 meV per atom in nine of ten, but about one magnetic run in fifty ended in another state."}, "notes": ["The moments are spins alone, and a site's is that within a sphere whose radius is about 0.4 of its atom's shortest bond.", "A label such as La1 counts that element's sites, in the structure's order."], "caution": "Some of these results are doubtful; see the notes after them.", "values": {"magnetic_order": "antiferromagnetic", "kind_of_order_is_decided_in_this_method": true, "net_moment_μB_per_formula_unit": 0.0, "site_moments_μB": {"La1": [0.07, -0.07], "La2": [0.05, -0.05]}}, "structure": {"cell": {"a": 3.837, "c": 15.113}, "sites": [["Ca", "1a", 0, 0, 0], ["La", "2g", 0, 0, 0.356], ["La", "2h", 0.5, 0.5, 0.1897], ["Mg", "1d", 0.5, 0.5, 0.5]], "relaxed_in": "r²SCAN", "starting_structure": "a calculated one from the Alexandria database"}, "ground_state": {"method": "r²SCAN", "program": "dft", "energy_above_hull_meV_per_atom": 32}, "notes_on_the_results": {"notes": ["By their coarse meshes of k-points, the list's energies can be several meV off.", "Spins are opposed in half of the La1–La2 pairs at 3.70 Å and in half of the La1–La1 pairs at 3.84 Å. DFT often gives a metal weak moments that the real one lacks, so this one's may not be real.", "This is the lowest state found from 19 collinear starts. The list's distances and energies, per La, are from rougher runs with fewer k-points, on the structure relaxed from parallel spins. With the two compared states relaxed and with the full k-points, this state lies 10.6 meV per La below parallel spins. The list leaves out further states, from −5.1 up.", "In its magnetic order, a distortion shifts atoms by up to 0.01 Å, which is averaged out in the structure that is given."]}}